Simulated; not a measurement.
{"formula": "GaN", "space_group": "F-43m", "property": "the optical frequencies, with the atoms that move in each", "method": {"name": "lattice dynamics at Γ, starting from the crystal as relaxed in r²SCANh", "program": "our DFT code", "run_in": "r²SCANh", "as_run": ["Our DFT code calculated the vibrations at Γ by perturbation theory in r²SCANh, for the relaxed crystal."], "in_general": "The harmonic frequencies at the zone centre of the primitive cell are calculated in the ground state's own method and magnetic order, for a metal or an insulator. They leave out the longitudinal shift, anharmonicity and the rest of the zone, so they can't show that a crystal is stable. Against 15 or more crystals' measurements, r²SCAN's and HSE06's highest frequency was typically 2 or 3% off, more if soft. Our DFT code gives the force constants, or VASP the forces on displaced atoms, from which our own scripts take them. The scripts impose the crystal's symmetry and the acoustic sum rule, and find the modes."}, "notes": ["Our DFT code calculated the vibrations at Γ by perturbation theory in r²SCANh, for the relaxed crystal."], "values": {"lowest_optical_vibration_at_Γ_in_cm⁻¹": 555, "highest_vibration_at_Γ_without_the_longitudinal_shift_in_cm⁻¹": 555}, "structure": {"cell": {"a": 4.486}, "sites": [["Ga", "4a", 0, 0, 0], ["N", "4c", 0.25, 0.25, 0.25]], "relaxed_in": "r²SCANh", "starting_structure": "a calculated one from the Open Quantum Materials Database"}, "notes_on_the_results": {"notes": ["Optical vibrations at Γ in cm⁻¹: 555 (×3). Its kinetic energy is 83% N and 17% Ga. In a polar crystal these are the transverse frequencies.", "Each element's frequency in cm⁻¹, if one of its atoms moved in every primitive cell, all in step, with the other atoms held, as a root mean square over sites and directions: Ga 227 and N 506. That leaves out the forces between an atom and its own copies, the nearest 3.2 Å away, so an atom that moved alone could be far faster. The root mean square of all the frequencies at Γ, with the three acoustic ones as zero, is 392 cm⁻¹."]}, "run_times": {"this_calculation": ["Our DFT code, r²SCANh DFPT Γ-point phonons with their ground state (2 atoms, 9×9×9 k-mesh): 51 s on 16 vCPUs (AMD EPYC)."]}}